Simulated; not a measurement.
{"formula": "MgMnF6", "space_group": "P-31c", "property": "Bader charges", "method": {"name": "r²SCAN+U (U = 1.7 eV on Mn), with Bader's analysis of the density", "program": "our DFT code", "known_error": "In our tests on over 100 crystals, our DFT code's and VASP's mean charges of an element differed by 0.01 e in the median, and by about 0.3 e at most, in perchlorates, where our DFT code's match a calculation with all the electrons."}, "notes": ["A Bader charge is not an oxidation state: in a salt it's usually smaller, and in an alloy it also counts how the atoms share the space.", "Our own script averages the atoms' charges, and gives any maximum of the density on a bond between two like atoms of a non-metal or metalloid to those atoms.", "The remaining notes are on the crystal's structure and ground state.", "In our tests on five chlorides and bromides, the gap in r²SCAN with a U was up to 1.5 eV too narrow. We have tested no fluoride, whose gap may be several eV too narrow.", "r²SCAN+U can choose the wrong magnetic order, or give one to a crystal that really has none."], "caution": "The crystal's structure or ground state is in some doubt; see the notes after the results.", "values": {"mean_charges_e": {"Mg": 1.81, "Mn": 2.31, "F": -0.69}, "mean_basin_volumes_Å3": {"Mg": 4.6, "Mn": 6.1, "F": 13.2}}, "structure": {"cell": {"a": 4.82, "c": 8.969}, "sites": [["Mg", "2c", "1/3", "2/3", 0.25], ["Mn", "2b", 0, 0, 0], ["F", "12i", 0.0226, 0.3165, 0.1172]], "relaxed_in": "r²SCAN+U (U = 1.7 eV on Mn)", "starting_structure": "a calculated one from the Alexandria database"}, "ground_state": {"method": "r²SCAN+U", "program": "our DFT code", "energy_above_hull_meV_per_atom": 12, "magnetic_order": "antiferromagnetic", "kind_of_order_is_decided_in_this_method": false}, "notes_on_the_results": {"notes": ["The remaining notes are on the crystal's structure and ground state.", "The crystal lies 12 meV per atom above another structure of this formula, one from the Materials Project in space group R-3.", "The magnetic order is undecided, since the lowest states are too close to rank with confidence.", "The gap depends on the order: in r²SCAN+U and on the same k-points, another state, with a net moment of 3.0 μB per formula unit, has a gap that is 0.30 eV narrower."]}, "run_times": {"this_property": ["Our DFT code, r²SCAN+U single point with Bader charges (16 atoms, 320 k-points, spin-polarised): 19 s on 16 vCPUs (AMD EPYC)."]}}